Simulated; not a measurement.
{"material": "RuAl(110) on YF₃(111) (β-YF₃ structure)", "family": "metal films on oxides and halides", "design": {"metal": "RuAl(110)", "substrate": "YF3(111)"}, "interface": "RuAl(110) on YF₃(111) (β-YF₃ structure)", "metal_structure": "caesium chloride", "model": "A clean film on a clean face, at 0 K. It is strained to a common cell with at least six of its atoms to a layer, and never to a smaller one or a multiple of that, even where the two lattices match, so it usually meets the face at many different sites. The work of adhesion is the work to part them, or twice the metal's surface energy if that is less. The contact angle follows from it by the Young–Dupré equation.", "method": "r²SCAN+rVV10 with PAW at 450 eV, in the DFT code. The learned potential PET-MAD searched for the face's reconstruction and the film's placing, and DFT relaxed the lowest that it found, with the ceramic's lower half held and the film's outer layers rigid. There is no dipole correction. Each material's crystal and surface energy, and an insulator's band edges, were calculated once beforehand, and aren't among this design's timed runs.", "check_against_measurements": {"summary": "The work of adhesion was compared with published wetting, mostly read at second hand (Harding 1970, Ogino 1973, Li 1992, Gladkikh 2015, and others). Nearly all is of liquid drops, whose works were divided by 0.78, the median ratio of the liquids' measured tensions to the calculated surface energies. On 46 pairs, changes were 0.73 J/m² off, against 0.84 for predicting none, but changes of substrate alone were no better than predicting none, and Fe, Co and Ni on silica came out about 1 J/m² too low. So the least change is supported only for a change of metal. A single contact angle, fitted to all pairs, does better, at 0.60. Pairs that reacted in the laboratory were left out, though some are allowed here, such as Ti on MgO. The angle was not scored, and the height and the barrier are unchecked. Three pairs that were found later, on Y₂O₃ and BaTiO₃, were missed by 0.4 to 0.6 J/m², and leave those figures nearly as they are. Only 16 of the listed crystals were compared, so the rest are unchecked, as are films of Sb, Bi and compounds.", "properties": {"work of adhesion": {"bar": "missed, with an error in a change of 0.73 J/m² where at most 0.45 was allowed, and 73% of signs right where 80% were needed", "least_change_taken_as_resolved": "0.8 J/m²"}}, "failed": {"a work of adhesion's change between two substrates": "an error in a change of 0.68 J/m², against a bar of 0.45 and 0.60 for predicting no change"}}, "known_limit": "The work to part is the strained film's, while the metal's surface energy is the unstrained one. The contact angle, the cap on the work of adhesion and any interface energy therefore mix the two, and may be biased where the strain changes the film's area by over 5%, as it does in this cell. The size of that bias wasn't calculated.", "warnings": ["The film is perfectly ordered, and none of its elements is let gather at a face. Its contact angle is only formal."], "work_of_adhesion_J_per_m2": 0.7, "work_to_part_J_per_m2": 0.7, "work_to_part_before_sides_relax_J_per_m2": 1.08, "work_to_part_by_PET_MAD_J_per_m2": 0.62, "contact_angle_degrees": 138, "metal_surface_energy_J_per_m2": 2.7, "ceramic_surface_energy_mean_of_both_faces_J_per_m2": 0.97, "first_layer_above_highest_ceramic_atom_angstrom": 1.93, "first_layer_to_nearest_ceramic_atom": {"Al–F": {"least_angstrom": 1.84, "mean_angstrom": 2.72}, "Al–Y": {"least_angstrom": 3.26, "mean_angstrom": 3.59}, "Ru–F": {"least_angstrom": 2.15, "mean_angstrom": 2.73}, "Ru–Y": {"least_angstrom": 3.06, "mean_angstrom": 3.54}}, "in_the_top_angstrom_of_a_cell_of_the_bare_face": "4 F", "area_angstrom2": 119.0, "film_principal_strains": [0.0601, -0.0045], "angle_as_laid_between_film_shortest_in_plane_bond_and_face_shortest_repeat_degrees": 0.0, "k_mesh": [3, 2, 1], "electron_barrier_with_HSE06_edges_eV": 3.88, "ceramic_HSE06_gap_on_its_mesh_eV": 10.32, "barrier_range_over_the_middle_atoms_eV": 0.67, "barrier_definition": "The bulk's HSE06 conduction edge, lined up on the electrostatic potential at the slab's middle atoms, less the slab's r²SCAN+rVV10 Fermi level. The range is the span of those atoms' line-ups. That span is between single sites of a thin, relaxed slab, and isn't the mean's error. In 173 test designs the innermost atoms alone moved the mean by at most about 0.25 eV.", "bulk_HSE06_and_r2SCAN_edges_seconds_on_16_CPUs": 31, "crystals": ["YF₃ is indexed in Pnma, with a = 6.364 Å, b = 6.838 Å, c = 4.347 Å, as DFT relaxed it. It started from the Crystallography Open Database's entry 4124705, which PET-MAD relaxed first.", "RuAl is indexed in Pm-3m, with a = 2.977 Å, as DFT relaxed it. It started from the Crystallography Open Database's entry 1527371, which PET-MAD relaxed first."], "structure_relaxed_by_PET_MAD": {"cell_angstrom": [[-5.256, 7.723, 0.0], [-10.159, -7.723, 0.0], [0.0, 0.0, 28.407]], "elements": ["F", "F", "F", "F", "F", "F", "F", "F", "Y", "Y", "F", "F", "F", "F", "Y", "Y", "Y", "Y", "F", "F", "F", "F", "Y", "Y", "F", "F", "F", "F", "F", "F", "F", "F", "F", "F", "F", "F", "F", "F", "F", "F", "Y", "Y", "F", "F", "F", "F", "Y", "Y", "Y", "Y", "F", "F", "F", "F", "Y", "Y", "F", "F", "F", "F", "F", "F", "F", "F", "F", "F", "F", "F", "F", "F", "F", "F", "Y", "Y", "F", "F", "F", "F", "Y", "Y", "Y", "Y", "F", "F", "F", "F", "Y", "Y", "F", "F", "F", "F", "F", "F", "F", "F", "Al", "Al", "Al", "Al", "Al", "Al", "Al", "Al", "Al", "Ru", "Ru", "Ru", "Ru", "Ru", "Ru", "Ru", "Ru", "Ru", "Al", "Al", "Al", "Al", "Al", "Al", "Al", "Al", "Al", "Ru", "Ru", "Ru", "Ru", "Ru", "Ru", "Ru", "Ru", "Ru", "Al", "Al", "Al", "Al", "Al", "Al", "Al", "Al", "Al", "Ru", "Ru", "Ru", "Ru", "Ru", "Ru", "Ru", "Ru", "Ru", "Al", "Al", "Al", "Al", "Al", "Al", "Al", "Al", "Al", "Ru", "Ru", "Ru", "Ru", "Ru", "Ru", "Ru", "Ru", "Ru"], "positions_angstrom": [[-11.146, -0.928, 5.5], [-3.438, -0.928, 5.5], [-6.653, 1.328, 5.818], [-9.105, -6.395, 5.818], [-11.129, -4.061, 6.091], [-8.677, 3.662, 6.091], [-13.343, -2.385, 6.112], [-5.636, -2.385, 6.112], [-13.104, -0.273, 6.529], [-5.397, -0.273, 6.529], [-5.092, 3.462, 6.693], [-7.544, -4.262, 6.693], [-3.566, 1.261, 6.56], [-11.274, 1.261, 6.56], [-9.705, -0.399, 7.004], [-1.998, -0.399, 7.004], [-2.931, 3.373, 7.166], [-10.638, 3.373, 7.166], [-1.232, 1.601, 7.388], [-8.939, 1.601, 7.388], [-5.026, 6.955, 7.369], [-7.478, -0.768, 7.369], [-9.539, -4.764, 7.475], [-7.087, 2.959, 7.475], [-9.298, -2.45, 7.773], [-6.847, 5.274, 7.773], [-11.646, -0.984, 8.098], [-3.938, -0.984, 8.098], [-5.696, 1.221, 8.188], [-13.403, 1.221, 8.188], [-11.407, -3.741, 8.595], [-8.955, 3.982, 8.595], [-3.597, 4.926, 8.676], [-6.049, -2.798, 8.676], [-9.341, -0.24, 9.17], [-1.634, -0.24, 9.17], [-3.288, 2.166, 9.217], [-10.995, 2.166, 9.217], [-5.745, 3.548, 9.325], [-8.196, -4.175, 9.325], [-5.464, 5.787, 9.659], [-7.916, -1.936, 9.659], [-10.079, -5.864, 9.786], [-7.628, 1.859, 9.786], [-13.772, -0.612, 9.885], [-6.065, -0.612, 9.885], [-12.077, -2.146, 10.058], [-4.37, -2.146, 10.058], [-5.439, 1.566, 10.385], [-13.148, 1.571, 10.378], [-11.437, 0.032, 10.606], [-3.74, 0.023, 10.63], [-9.849, -2.477, 10.758], [-7.418, 5.264, 10.722], [-1.882, 1.382, 10.787], [-9.578, 1.382, 10.781], [-11.796, -4.123, 11.166], [-9.317, 3.598, 11.173], [-4.024, 4.96, 11.288], [-6.451, -2.736, 11.282], [-8.207, -0.421, 11.371], [-5.763, 7.348, 11.341], [-3.737, 2.235, 11.851], [-11.431, 2.275, 11.778], [-6.041, 3.181, 11.914], [-8.48, -4.562, 12.097], [-11.832, -1.834, 12.287], [-4.08, -1.851, 12.347], [-5.881, 0.418, 12.393], [-13.569, 0.377, 12.274], [-10.686, -5.824, 12.656], [-8.193, 1.884, 12.682], [-10.407, -3.539, 12.897], [-7.866, 4.163, 12.889], [-2.339, 0.206, 13.073], [-10.058, 0.251, 12.98], [-8.42, -2.34, 13.304], [-6.012, 5.487, 13.13], [-4.324, 3.876, 13.317], [-6.623, -3.809, 13.275], [-7.926, -0.157, 13.559], [-5.409, 7.576, 13.526], [-13.87, -1.668, 13.959], [-6.14, -1.649, 14.034], [-12.354, -3.988, 13.946], [-9.793, 3.744, 13.888], [-12.058, -0.188, 13.864], [-4.34, -0.224, 13.942], [-4.144, 1.914, 14.432], [-11.781, 1.992, 14.31], [-6.437, 3.432, 14.451], [-9.55, -4.275, 14.812], [-10.677, -1.855, 14.45], [-2.932, -1.92, 14.644], [-6.379, 0.8, 14.816], [-13.991, 0.888, 14.58], [-11.599, 8.683, 16.671], [-8.173, 6.129, 16.589], [-9.945, 11.319, 16.836], [-13.338, 6.112, 16.774], [-9.797, 3.5, 16.728], [-14.974, 3.526, 16.625], [-16.736, 8.676, 16.818], [-16.615, 0.94, 16.75], [-18.444, 6.098, 16.802], [-12.482, 11.293, 16.681], [-8.959, 8.73, 16.646], [-5.585, 6.12, 16.728], [-14.184, 8.663, 16.707], [-10.756, 6.026, 16.69], [-15.934, 6.188, 16.619], [-12.36, 3.517, 16.739], [-17.598, 3.555, 16.668], [-14.03, 0.89, 16.722], [-13.338, 9.998, 18.72], [-9.878, 7.402, 18.681], [-11.696, 12.545, 18.74], [-15.025, 7.374, 18.735], [-11.562, 4.821, 18.748], [-16.69, 4.824, 18.691], [-13.236, 2.242, 18.748], [-8.195, 9.976, 18.733], [-14.922, -0.327, 18.76], [-10.784, 9.955, 18.747], [-7.336, 7.386, 18.732], [-19.261, 4.828, 18.808], [-12.447, 7.415, 18.727], [-8.987, 4.84, 18.714], [-14.141, 4.8, 18.723], [-10.651, 2.249, 18.772], [-15.79, 2.261, 18.729], [-17.59, 7.392, 18.808], [-11.617, 8.682, 20.802], [-8.152, 6.108, 20.802], [-9.943, 11.257, 20.802], [-13.29, 6.108, 20.802], [-9.826, 3.533, 20.802], [-14.964, 3.533, 20.802], [-16.755, 8.682, 20.802], [-16.637, 0.959, 20.802], [-18.428, 6.108, 20.802], [-12.512, 11.257, 20.802], [-9.048, 8.682, 20.802], [-5.583, 6.108, 20.802], [-14.186, 8.682, 20.802], [-10.721, 6.108, 20.802], [-15.859, 6.108, 20.802], [-12.395, 3.534, 20.802], [-17.533, 3.534, 20.802], [-14.068, 0.959, 20.802], [-13.349, 9.969, 22.907], [-9.884, 7.395, 22.907], [-11.675, 12.544, 22.907], [-15.022, 7.395, 22.907], [-11.558, 4.821, 22.907], [-16.696, 4.821, 22.907], [-13.231, 2.246, 22.907], [-8.211, 9.969, 22.907], [-14.905, -0.328, 22.907], [-10.78, 9.97, 22.907], [-7.315, 7.395, 22.907], [-19.265, 4.821, 22.907], [-12.453, 7.395, 22.907], [-8.989, 4.821, 22.907], [-14.127, 4.821, 22.907], [-10.662, 2.246, 22.907], [-15.8, 2.246, 22.907], [-17.591, 7.395, 22.907]]}, "structure_relaxed_by_DFT": {"cell_angstrom": [[-5.256, 7.723, 0.0], [-10.159, -7.723, 0.0], [0.0, 0.0, 28.407]], "elements": ["F", "F", "F", "F", "F", "F", "F", "F", "Y", "Y", "F", "F", "F", "F", "Y", "Y", "Y", "Y", "F", "F", "F", "F", "Y", "Y", "F", "F", "F", "F", "F", "F", "F", "F", "F", "F", "F", "F", "F", "F", "F", "F", "Y", "Y", "F", "F", "F", "F", "Y", "Y", "Y", "Y", "F", "F", "F", "F", "Y", "Y", "F", "F", "F", "F", "F", "F", "F", "F", "F", "F", "F", "F", "F", "F", "F", "F", "Y", "Y", "F", "F", "F", "F", "Y", "Y", "Y", "Y", "F", "F", "F", "F", "Y", "Y", "F", "F", "F", "F", "F", "F", "F", "F", "Al", "Al", "Al", "Al", "Al", "Al", "Al", "Al", "Al", "Ru", "Ru", "Ru", "Ru", "Ru", "Ru", "Ru", "Ru", "Ru", "Al", "Al", "Al", "Al", "Al", "Al", "Al", "Al", "Al", "Ru", "Ru", "Ru", "Ru", "Ru", "Ru", "Ru", "Ru", "Ru", "Al", "Al", "Al", "Al", "Al", "Al", "Al", "Al", "Al", "Ru", "Ru", "Ru", "Ru", "Ru", "Ru", "Ru", "Ru", "Ru", "Al", "Al", "Al", "Al", "Al", "Al", "Al", "Al", "Al", "Ru", "Ru", "Ru", "Ru", "Ru", "Ru", "Ru", "Ru", "Ru"], "positions_angstrom": [[-11.146, -0.928, 5.5], [-3.438, -0.928, 5.5], [-6.653, 1.328, 5.818], [-9.105, -6.395, 5.818], [-11.129, -4.061, 6.091], [-8.677, 3.662, 6.091], [-13.343, -2.385, 6.112], [-5.636, -2.385, 6.112], [-13.104, -0.273, 6.529], [-5.397, -0.273, 6.529], [-5.092, 3.462, 6.693], [-7.544, -4.262, 6.693], [-3.566, 1.261, 6.56], [-11.274, 1.261, 6.56], [-9.705, -0.399, 7.004], [-1.998, -0.399, 7.004], [-2.931, 3.373, 7.166], [-10.638, 3.373, 7.166], [-1.232, 1.601, 7.388], [-8.939, 1.601, 7.388], [-5.026, 6.955, 7.369], [-7.478, -0.768, 7.369], [-9.539, -4.764, 7.475], [-7.087, 2.959, 7.475], [-9.298, -2.45, 7.773], [-6.847, 5.274, 7.773], [-11.646, -0.984, 8.098], [-3.938, -0.984, 8.098], [-5.696, 1.221, 8.188], [-13.403, 1.221, 8.188], [-11.407, -3.741, 8.595], [-8.955, 3.982, 8.595], [-3.597, 4.926, 8.676], [-6.049, -2.798, 8.676], [-9.341, -0.24, 9.17], [-1.634, -0.24, 9.17], [-3.288, 2.166, 9.217], [-10.995, 2.166, 9.217], [-5.745, 3.548, 9.325], [-8.196, -4.175, 9.325], [-5.464, 5.787, 9.659], [-7.916, -1.936, 9.659], [-10.079, -5.864, 9.786], [-7.628, 1.859, 9.786], [-13.772, -0.612, 9.885], [-6.065, -0.612, 9.885], [-12.077, -2.146, 10.058], [-4.37, -2.146, 10.058], [-5.434, 1.57, 10.397], [-13.142, 1.575, 10.389], [-11.439, 0.035, 10.571], [-3.74, 0.028, 10.589], [-9.855, -2.466, 10.701], [-7.42, 5.277, 10.673], [-1.884, 1.37, 10.813], [-9.582, 1.37, 10.81], [-11.78, -4.128, 11.126], [-9.302, 3.595, 11.118], [-4.034, 4.944, 11.251], [-6.468, -2.747, 11.247], [-8.202, -0.422, 11.363], [-5.747, 7.35, 11.328], [-3.741, 2.25, 11.817], [-11.441, 2.295, 11.741], [-6.056, 3.19, 11.889], [-8.511, -4.551, 12.056], [-11.82, -1.823, 12.242], [-4.078, -1.836, 12.287], [-5.869, 0.456, 12.352], [-13.556, 0.42, 12.251], [-10.701, -5.83, 12.654], [-8.198, 1.882, 12.645], [-10.425, -3.535, 12.885], [-7.889, 4.172, 12.866], [-2.349, 0.199, 13.002], [-10.075, 0.264, 12.927], [-8.468, -2.309, 13.252], [-6.04, 5.494, 13.083], [-4.359, 3.877, 13.321], [-6.681, -3.793, 13.268], [-7.932, -0.137, 13.583], [-5.427, 7.574, 13.542], [-13.882, -1.652, 13.836], [-6.16, -1.626, 13.923], [-12.387, -3.97, 13.837], [-9.846, 3.745, 13.743], [-12.069, -0.183, 13.843], [-4.343, -0.224, 13.902], [-4.113, 1.901, 14.36], [-11.838, 2.006, 14.244], [-6.48, 3.438, 14.407], [-9.565, -4.276, 14.788], [-10.707, -1.86, 14.412], [-2.975, -1.933, 14.591], [-6.341, 0.81, 14.78], [-13.998, 0.875, 14.567], [-11.596, 8.626, 16.658], [-8.201, 6.106, 16.569], [-9.947, 11.293, 16.86], [-13.37, 6.103, 16.767], [-9.784, 3.45, 16.745], [-14.984, 3.507, 16.617], [-16.711, 8.646, 16.845], [-16.607, 0.889, 16.759], [-18.481, 6.037, 16.807], [-12.486, 11.253, 16.678], [-8.972, 8.697, 16.65], [-5.613, 6.071, 16.735], [-14.174, 8.621, 16.722], [-10.79, 5.985, 16.682], [-15.973, 6.168, 16.602], [-12.358, 3.496, 16.749], [-17.604, 3.514, 16.699], [-14.012, 0.864, 16.72], [-13.341, 9.964, 18.748], [-9.892, 7.363, 18.698], [-11.698, 12.513, 18.769], [-15.042, 7.334, 18.758], [-11.56, 4.8, 18.773], [-16.694, 4.808, 18.713], [-13.243, 2.2, 18.766], [-8.203, 9.937, 18.761], [-14.93, -0.362, 18.772], [-10.791, 9.916, 18.747], [-7.346, 7.352, 18.734], [-19.263, 4.795, 18.821], [-12.455, 7.381, 18.742], [-8.984, 4.809, 18.714], [-14.139, 4.765, 18.718], [-10.658, 2.231, 18.786], [-15.793, 2.229, 18.718], [-17.61, 7.363, 18.791], [-11.622, 8.654, 20.803], [-8.158, 6.08, 20.803], [-9.948, 11.228, 20.803], [-13.296, 6.08, 20.803], [-9.831, 3.505, 20.803], [-14.969, 3.505, 20.803], [-16.76, 8.654, 20.803], [-16.643, 0.931, 20.803], [-18.434, 6.08, 20.803], [-12.518, 11.228, 20.803], [-9.053, 8.654, 20.803], [-5.588, 6.08, 20.803], [-14.191, 8.654, 20.803], [-10.727, 6.08, 20.803], [-15.865, 6.08, 20.803], [-12.4, 3.505, 20.803], [-17.538, 3.505, 20.803], [-14.074, 0.931, 20.803], [-13.354, 9.941, 22.908], [-9.89, 7.367, 22.908], [-11.681, 12.516, 22.908], [-15.028, 7.367, 22.908], [-11.563, 4.792, 22.908], [-16.702, 4.792, 22.908], [-13.237, 2.218, 22.908], [-8.216, 9.941, 22.908], [-14.91, -0.356, 22.908], [-10.785, 9.941, 22.908], [-7.321, 7.367, 22.908], [-19.27, 4.792, 22.908], [-12.459, 7.367, 22.908], [-8.994, 4.792, 22.908], [-14.132, 4.792, 22.908], [-10.668, 2.218, 22.908], [-15.806, 2.218, 22.908], [-17.597, 7.367, 22.908]]}, "run_times": ["search of a film's placings with PET-MAD (168 atoms): 190 s on 16 vCPUs (Intel Xeon).", "r²SCAN+rVV10 relaxation of a slab, 5 runs (72 to 168 atoms): 72 to 581 s each on 16 vCPUs (AMD EPYC, Intel Xeon).", "r²SCAN+rVV10 levels of a slab (168 atoms): 98 s on 16 vCPUs (Intel Xeon)."]}